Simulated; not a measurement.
{"formula": "Cs2Co(CO3)2", "space_group": "C2/m", "property": "relaxed structure and formation energy", "method": {"name": "r²SCAN+U+rVV10 (U = 2.3 eV on Co)", "program": "dft", "known_error": "On oxides and halides with a U in our tests, it missed measured formation enthalpies by 0.03 eV per atom and volumes by 2% on average. Its competing phases and elements may have used any of our builds. Put on one zero, their energies agreed within 0.13 meV per atom in nine of ten, but about one magnetic run in fifty ended in another state."}, "notes": ["DFT took every step of the relaxation. No distortion of lower symmetry was looked for, except any that an order of spins or orbitals brings, so the crystal may be unstable against one.", "The hull is built from a list of measured and predicted phases of these elements, in the same method. Most of those were relaxed by a learned potential and then loosely by DFT, which in a few left the potential's cell as it was.", "The energies of the metals with a U, and of O₂, F₂ and Cl₂, each have a shift that is fitted to measured formation enthalpies.", "A label such as O1 counts that element's sites, in the structure's order.", "The formation energy is relative to bcc Cs, Co's fitted energy, graphite and O₂'s fitted energy.", "Our list of phases has no other structure of this formula, so none was compared.", "Its gap is called direct or indirect in the zone of the magnetic cell, which is twice as large as the crystal's primitive cell and folds its bands.", "In our tests on oxides, the gap in r²SCAN with a U missed measured ones by 0.5 eV on average, and was about as often too wide as too narrow.", "r²SCAN+U+rVV10 can choose the wrong magnetic order, or give one to a crystal that really has none."], "caution": "Some of these results are doubtful; see the notes after them.", "values": {"formation_energy_eV_per_atom": -1.687, "energy_above_hull_meV_per_atom": 70, "band_gap_eV": 3.2, "gap_is_direct": true, "least_direct_gap_eV": 3.2, "density_g_per_cm3": 4.53, "volume_Å3_per_atom": 14.81, "magnetic_order": "antiferromagnetic", "kind_of_order_is_decided_in_this_method": true, "net_moment_μB_per_formula_unit": 0.0, "dimensions_of_bonding": 3, "is_polar": false, "nearest_neighbours_Å": {"C–O": 1.28, "Co–O": 2.08, "Cs–O": 2.92}, "neighbours": {"Cs": "10 O (6 at 2.92 to 2.95 and 4 at 3.47 to 3.78 Å), 4 C (2 at 3.30, 1 at 3.35 and 1 at 3.55 Å) and 3 Cs (1 at 3.58 and 2 at 3.61 Å) [2 more O at 3.94 Å]", "Co": "6 O (4 at 2.08 and 2 at 2.28 Å) [CoO₆ octahedron]", "C": "3 O (1 at 1.28 and 2 at 1.30 Å) and 4 Cs (2 at 3.30, 1 at 3.35 and 1 at 3.55 Å)", "O1": "1 C at 1.28 Å, 1 Co at 2.28 Å (C–O–Co 157°) and 4 Cs (2 at 2.95, 1 at 3.56 and 1 at 3.78 Å)", "O2": "1 C at 1.30 Å, 1 Co at 2.08 Å (C–O–Co 138°) and 3 Cs (2 at 2.92 and 1 at 3.47 Å)"}, "shortest_distances_of_other_pairs_Å": {"Cs–Co": 3.81}, "lowest_mixture_of_other_formulas": [{"formula": "Cs2CO3", "space_group": "P2_1/c", "share_of_atoms": 0.545, "formation_energy_eV_per_atom": -1.966, "structure_is_from": "the Materials Project"}, {"formula": "CoCO3", "space_group": "R-3c", "share_of_atoms": 0.455, "formation_energy_eV_per_atom": -1.506, "structure_is_from": "the Materials Project"}], "energy_above_that_mixture_meV_per_atom": 70}, "structure": {"cell": {"a": 9.379, "b": 5.212, "c": 7.267, "beta": 113.47}, "sites": [["Cs", "4i", 0.2062, 0, 0.6415], ["Co", "2a", 0, 0, 0], ["C", "4i", 0.4049, 0, 0.1711], ["O", "4i", 0.2643, 0, 0.1561], ["O", "8j", 0.0199, 0.2859, 0.812]], "relaxed_in": "r²SCAN+U+rVV10 (U = 2.3 eV on Co)", "before_relaxation": {"source": "a calculated one from the Alexandria database", "space_group": "C2/m", "cell": {"a": 9.097, "b": 5.355, "c": 8.267, "beta": 112.4}, "sites": [["Cs", "4i", 0.2282, 0, 0.6664], ["Co", "2a", 0, 0, 0], ["C", "4i", 0.376, 0, 0.1563], ["O", "4i", 0.2362, 0, 0.1692], ["O", "8j", 0.0527, 0.2888, 0.8406]]}}, "notes_on_the_results": {"notes": ["Through its 6 O, Co shares corners with 6 C. Through its 3 O, C shares corners with 3 Co. That count leaves out Cs.", "The strongest bonds, judged by their lengths, form a three-dimensional network, which would be layers without the Cs–O bonds of 3.47 Å or more.", "Occupations of the d shells' natural orbitals, out of 1 for each spin, with U = 2.3 eV on Co: Co, majority 1.00 × 3, 0.99 × 2 and minority 1.00, 0.99, 0.11, 0.06, 0.05.", "The electrons with a U may settle in several states, and this is the lowest that a search found in this cell. The orbitals with a U have less symmetry than the starting structure, and the atoms were free to follow."]}, "run_times": {"relaxation_and_ground_state": ["The learned potential PET-OMat, first guess at the structure, which DFT may not use (11 atoms): 12 s on 4 vCPUs (AMD EPYC).", "r²SCAN+U+rVV10 single point, 14 runs (11 atoms): from 7 s (48 k-points, light settings) to 35 s (63 k-points, spin-polarised) on 4 vCPUs, summing to 3.9 min.", "r²SCAN+U+rVV10 single point, 28 runs (spin-polarised): from 5 s (22 atoms, 24 k-points, light settings) to 57 s (22 atoms, 140 k-points) on 16 vCPUs, summing to 7.0 min.", "r²SCAN+U+rVV10 search for the lowest filling of the orbitals, 6 runs (spin-polarised, light settings): from 60 s (11 atoms, 18 k-points) to 2.5 min (11 atoms, 15 k-points) on 4 vCPUs (Intel Xeon), summing to 11 min.", "r²SCAN+U+rVV10 relaxation, 13 runs (spin-polarised): from 7 s (11 atoms, 48 k-points, 2 steps) to 60 s (11 atoms, 245 k-points, 2 steps) on 16 vCPUs, summing to 6.7 min.", "r²SCAN+U+rVV10 single point with band energies, 2 runs (22 atoms, 140 k-points, spin-polarised): 42 s (bands at 30 k-points) and 69 s (bands at 112 k-points) on 16 vCPUs (Intel Xeon).", "Together these used 5.1 vCPU-hours."]}}